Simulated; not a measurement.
{"formula": "Tl3PS4", "space_group": "Pnma", "property": "the band gap in LAK, TASK, mTASK or HLE17, semilocal stand-ins for a hybrid", "method": {"name": "a meta-GGA made for gaps, starting from the crystal as relaxed in r²SCAN+rVV10", "program": "VASP 6.6.1", "settings": {"functional": "HLE17"}, "run_in": "HLE17", "in_general": "Each meta-GGA is self-consistent on the ground state's structure and magnetic order, without spin–orbit coupling. Against measured gaps, our mean signed errors for s–p semiconductors and for insulators over 4.5 eV were: TASK +0.1 and −0.5 eV, mTASK +0.4 and +0.5, LAK −0.2 and −2.4, HLE17 −0.3 and −1.7, and r²SCAN −0.6 and −2.5. All were low for oxides with empty d shells, and TASK averaged −0.7 in oxides and fluorides. VASP gives the levels, and our own scripts find the band edges. Any check in GPAW calls Libxc through a wrapper of our own for LAK and HLE17, and makes some of its PAW files afresh.", "caveats": ["HLE17's authors scaled its exchange and correlation empirically, partly to match semiconductors' measured band gaps, and this crystal may have been among those used."]}, "structure": {"cell": {"a": 8.758, "b": 10.754, "c": 8.992}, "sites": [["Tl", "4c", 0.1172, 0.25, 0.1114], ["Tl", "8d", 0.0571, 0.5474, 0.3029], ["P", "4c", 0.2222, 0.25, 0.5284], ["S", "4c", 0.0068, 0.25, 0.4396], ["S", "4c", 0.2003, 0.25, 0.7576], ["S", "8d", 0.161, 0.5939, 0.9659]], "relaxed_in": "r²SCAN+rVV10", "starting_structure": "a measured one from the Crystallography Open Database"}, "values": {"band_gap_in_HLE17_in_eV": 2.59, "excess_of_the_least_direct_gap_over_the_band_gap_in_HLE17_in_eV": 0}, "notes_on_the_results": {"notes": ["Band gap in HLE17, by VASP, on the structure that r²SCAN+rVV10 gave: 2.59 eV, direct, at Γ.", "Band gap in r²SCAN+rVV10 itself, by our DFT code in the ground state: 2.20 eV, direct, at a point near k = (0, 0, 0.17). Here k is in the reciprocal axes of the conventional cell."]}, "run_times": {"this_calculation": ["VASP, HLE17 ground state and band-edge search (32 atoms, 3×3×3 k-mesh): 45 min on 16 vCPUs (AMD EPYC)."]}}